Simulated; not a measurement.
{"formula": "KNaHfCl6", "space_group": "P-31c", "property": "effective masses", "method": {"name": "r²SCAN+rVV10 without spin–orbit coupling or phonons, as the bare bands' conductivity masses, averaged over each edge's carriers at 300 K", "program": "The DFT code and BoltzTraP2 26.3.1"}, "notes": ["A carrier's mass is the harmonic mean over directions.", "The distance to the next band is the least at one k-point, among the states within 0.1 eV of the edge.", "Coordinates of k are in the reciprocal axes of the conventional cell.", "The remaining notes are on the crystal's structure and ground state.", "The gap of a halide in r²SCAN+rVV10 is typically 25 to 35% too narrow, by our tests."], "caution": "Some of these results are doubtful; see the notes after them.", "values": {"electron_mass_mₑ": 13, "electron_masses_by_direction_mₑ": {"in the ab plane": 11, "along c": 22}, "electron_density_of_states_mass_mₑ": 18, "effective_density_of_conduction_states_at_300_K_per_cm3": 1.9e+21, "conduction_bottom_at": "Γ", "distance_to_the_next_conduction_band_eV": 0.0, "hole_mass_mₑ": 14, "hole_masses_by_direction_mₑ": {"in the ab plane": 27, "along c": 7.4}, "hole_density_of_states_mass_mₑ": 23, "effective_density_of_valence_states_at_300_K_per_cm3": 2.7e+21, "valence_top_at": "near k = (0.37, 0, 0)", "distance_to_the_next_valence_band_eV": 0.0}, "structure": {"cell": {"a": 6.873, "c": 12.675}, "sites": [["K", "2b", 0, 0, 0], ["Na", "2c", "1/3", "2/3", 0.25], ["Hf", "2d", "2/3", "1/3", 0.25], ["Cl", "12i", 0.0334, 0.385, 0.6376]], "relaxed_in": "r²SCAN+rVV10", "starting_structure": "a calculated one from the Alexandria database"}, "ground_state": {"method": "r²SCAN+rVV10", "program": "dft", "energy_above_hull_meV_per_atom": 21, "magnetic_order": "none"}, "notes_on_the_results": {"on_the_method": {"known_error": "We have no test on bands as narrow as its electrons' and holes', whose masses depend strongly on the functional, and whose real carriers often hop as small polarons."}}, "run_times": {"this_property": ["r²SCAN+rVV10 single point with band energies, 5 runs (18 atoms, 32 k-points): from 7 s (bands at 19 k-points) to 40 s (bands at 320 k-points) on 16 vCPUs, summing to 1.8 min.", "r²SCAN+rVV10 single point with band energies (18 atoms, 32 k-points, bands at 1 k-point): 18 s on 4 vCPUs (Intel Xeon).", "BoltzTraP2, band interpolation and Boltzmann transport (18 atoms, 19 bands, 141 irreducible k-points): 6 s on 4 vCPUs (AMD EPYC).", "Together these used 30 vCPU-minutes."]}}